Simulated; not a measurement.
{"formula": "Sc2Ti4Al3N3", "space_group": "C2/c", "property": "plasma frequency and Fermi velocity", "method": {"name": "r²SCAN", "program": "The DFT code and BoltzTraP2 26.3.1", "known_error": "In our tests on 28 metals, its plasma frequencies missed the measured ones by 13% in the median and were mostly too high, most of all in the magnets Fe and FeSn, at 1.7 and 2.6 times the measured."}, "notes": ["BoltzTraP2 interpolated the bands from 1214 irreducible k-points. The sums over the Fermi surface are at 300 K, without spin–orbit coupling. The plasma frequency is Drude's, unscreened. All electrons are taken to have one mean free path λ, which isn't calculated. Correlations that make electrons heavier are left out."], "values": {"plasma_frequency_eV": 2.33, "rms_fermi_velocity_1e5_m_per_s": 2.74, "resistivity_times_mean_free_path_1e-16_ohm_m2": 26.9, "lowest_plasma_frequency_eV": 1.61, "highest_plasma_frequency_eV": 2.86, "resistivity_times_mean_free_path_along_best_axis_1e-16_ohm_m2": 19.0, "resistivity_times_mean_free_path_along_worst_axis_1e-16_ohm_m2": 49.8}, "structure": {"cell": {"a": 9.271, "b": 5.35, "c": 13.896, "beta": 103.02}, "sites": [["Sc", "8f", 0.0463, 0.0806, 0.8986], ["Ti", "8f", 0.1092, 0.4108, 0.0775], ["Ti", "8f", 0.2269, 0.4192, 0.4225], ["Al", "4e", 0, 0.4471, 0.25], ["Al", "8f", 0.2347, 0.1505, 0.2505], ["N", "4c", 0.25, 0.25, 0], ["N", "8f", 0.0836, 0.251, 0.5]], "relaxed_in": "r²SCAN", "starting_structure": "a calculated one from the Open Quantum Materials Database"}, "ground_state": {"method": "r²SCAN", "program": "dft", "energy_above_hull_meV_per_atom": 9, "magnetic_order": "none"}, "notes_on_the_results": {"notes": ["The plasma frequency is 2.86 eV at 4° from a, 2.35 along b and 1.61 at 4° from the normal to the ab plane, with a root mean square of 2.33. On their own k-mesh, these sums have 0.39 states per eV and atom at the Fermi level.", "The resistivity times λ is 19.0 × 10⁻¹⁶ Ω m² at 5° from a, 25.7 along b and 49.8 at 5° from the normal to the ab plane, with a harmonic mean of 26.9."]}, "run_times": {"this_property": ["r²SCAN single point with band energies, 7 runs (24 atoms, 144 k-points): from 18 s (bands at 70 k-points) to 1.9 min (bands at 1,214 k-points) on 16 vCPUs (AMD EPYC), summing to 6.2 min.", "BoltzTraP2, band interpolation and Boltzmann transport, 4 runs (24 atoms, 9 bands): from 2 s (70 irreducible k-points) to 7 s (1,214 irreducible k-points) on 4 vCPUs (AMD EPYC), summing to 16 s.", "Together these used 1.7 vCPU-hours."]}}